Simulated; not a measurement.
{"formula": "NiPdP", "space_group": "P-62m", "property": "surface energy and work function", "of": {"face": "(1 0 -1 0)", "termination": "Pd, with P at 0.37 Å beneath it as cut"}, "method": {"name": "r²SCAN on a slab", "program": "dft", "known_error": "In our r²SCAN tests, work functions were 0.2 eV too low on average and up to 0.7 (37 faces of 16 crystals), and five elements' mean surface energies within 21% of measurement; compounds' are untested."}, "notes": ["The slab has no spin, so any moment that Ni would take up at the face is left out.", "The surface stress is rough: in our test on one face of a metal, it went from 0.8 to 1.9 N/m with the mesh and the thickness.", "The cut breaks 18.4 Ni–Pd (2.73 Å), 18.4 Pd–P (2.57 Å) and 9.2 Ni–P (2.27 Å) bonds per nm², for the two new faces together.", "The slab is bare and stoichiometric. A learned potential (PET-OMat) chose its cut and starting positions, from which r²SCAN relaxed it. A reconstruction may have been missed, and no other thickness was tried.", "The remaining notes are on the crystal's structure and ground state.", "A real form can lie above another if it is made at high pressure or temperature. DFT can also misrank two forms, as r²SCAN puts rutile above anatase, and hcp Co above bcc."], "caution": "The crystal's structure or ground state is in some doubt; see the notes after the results.", "values": {"surface_energy_J_per_m2": 1.09, "work_function_eV": 4.89, "tensile_surface_stress_averaged_over_directions_N_per_m": 2.2, "outer_atoms_move_out_from_slab_middle_A": {"Pd": -0.16}}, "structure": {"cell": {"a": 5.978, "c": 3.628}, "sites": [["Ni", "3f", 0.2535, 0, 0], ["Pd", "3g", 0.5945, 0, 0.5], ["P", "1b", 0, 0, 0.5], ["P", "2c", "1/3", "2/3", 0]], "relaxed_in": "r²SCAN", "starting_structure": "a calculated one from the Materials Project", "slab": {"atoms": 27, "thickness_A": 15.5, "surface_cell": {"a": 3.63, "b": 5.98, "gamma": 90.0}}}, "ground_state": {"method": "r²SCAN", "program": "dft", "energy_above_hull_meV_per_atom": 47, "magnetic_order": "none"}, "notes_on_the_results": {"notes": ["The remaining notes are on the crystal's structure and ground state.", "Another structure of this formula, one built by analogy with a form of CoPdP, in space group P4/nmm, lies 15 meV per atom below the crystal."]}, "run_times": {"this_property": ["The learned potential PET-OMat, first guess at the structure, which DFT may not use (9 atoms): 6 s on 4 vCPUs (AMD EPYC).", "The learned potential PET-OMat, screening and relaxations of candidate slabs, 3 runs (at most 112 atoms): from 28 s (1 face) to 3.9 min (11 faces) on 16 vCPUs (AMD EPYC), summing to 5.2 min.", "r²SCAN relaxation in a fixed cell, 3 runs (cell with vacuum): from 19 s (27 atoms, 49 k-points, 5 steps) to 79 s (45 atoms, 36 k-points, 5 steps) on 16 vCPUs (AMD EPYC), summing to 2.2 min.", "r²SCAN single point, 3 runs (cell with vacuum): from 24 s (27 atoms, 100 k-points) to 51 s (45 atoms, 64 k-points) on 16 vCPUs (AMD EPYC), summing to 2.1 min.", "r²SCAN single point, 3 runs (9 atoms): from 33 s (1,800 k-points) to 1.7 min (1,950 k-points) on 4 vCPUs (AMD EPYC), summing to 4.0 min.", "Together these used 2.8 vCPU-hours.", "These runs were for 3 cuts of its faces together."]}}